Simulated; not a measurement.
{"formula": "Y2HfO5", "space_group": "Pnma", "property": "band gap under pressure", "method": {"name": "r²SCAN, from cells of slightly less and more volume with the shape and atoms relaxed, at 0 K", "program": "dft", "known_error": "In our tests of r²SCAN on nine mostly stiff crystals without moments, the gap's dE/d ln V was on average 1.0 eV from the measured one and its dE/dP 7 meV per GPa, though a soft crystal's error per GPa can be many times that."}, "notes": ["The slopes leave out spin–orbit coupling, which can change them.", "The remaining notes are on the crystal's structure and ground state.", "The gap in r²SCAN is typically 20 to 30% too narrow, by our tests."], "caution": "Some of these results are doubtful; see the notes after them.", "structure": {"cell": {"a": 7.484, "b": 3.73, "c": 15.696}, "sites": [["Y", "4c", 0.0967, 0.25, 0.0887], ["Y", "4c", 0.1374, 0.25, 0.7406], ["Hf", "4c", 0.1266, 0.25, 0.4285], ["O", "4c", 0.3033, 0.25, 0.3309], ["O", "4c", 0.3591, 0.25, 0.5041], ["O", "4c", 0.4077, 0.25, 0.1545], ["O", "4c", 0.3986, 0.25, 0.6795], ["O", "4c", 0.4051, 0.25, 0.9688]], "relaxed_in": "r²SCAN", "starting_structure": "a calculated one from the Materials Project"}, "values": {"gap_slope_with_pressure_meV_per_GPa": -3.3, "gap_slope_with_log_volume_eV": 0.53, "least_direct_gap_slope_with_log_volume_eV": 0.53, "hydrostatic_bulk_modulus_GPa": 160}, "ground_state": {"method": "r²SCAN", "program": "dft", "energy_above_hull_meV_per_atom": 33, "band_gap_eV": 4.29, "band_gap_with_spin_orbit_eV": 4.3, "magnetic_order": "none"}, "notes_on_the_results": {"notes": ["With 2% less and more volume (steps of 0.02 in ln V), and the shape and atoms relaxed, the pressure changes by +3.33 and −3.05 GPa, which is a bulk modulus of 160 GPa. Each 1% of volume changes a by 0.39%, b by 0.28% and c by 0.34%.", "The r²SCAN gap changes by −13 meV when squeezed and by +8 meV when stretched, so dE/d ln V is 0.53 eV and dE/dP is −3.3 meV per GPa. The two sides differ, so that slope is rough.", "The gap stays direct, so the least direct gap has nearly the same slope.", "A slope of under 1 eV in the volume is within the method's error, so even its sign is unsure.", "The remaining notes are on the crystal's structure and ground state.", "Learned potentials relaxed some other structures of this formula and put them higher, and DFT didn't calculate them, so one may still be lower."]}, "run_times": {"this_property": ["r²SCAN relaxation in a fixed cell, 8 runs (32 atoms, 100 k-points): from 34 s (4 steps) to 62 s (6 steps) on 16 vCPUs (AMD EPYC), summing to 5.7 min.", "r²SCAN single point with band energies, 3 runs (32 atoms, 24 k-points, bands at 34 k-points): 15 to 19 s each on 16 vCPUs (AMD EPYC), summing to 50 s.", "Together these used 1.7 vCPU-hours."]}}